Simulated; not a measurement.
{"formula": "BaPdPuO6", "space_group": "P-31c", "property": "electric field gradients and quadrupole couplings", "method": {"name": "r²SCAN", "program": "dft", "known_error": "In our tests on 74 crystals, none a known magnet or with a U, 83 quadrupole couplings lay typically 10% from the measured ones, but small ones can be far off, and in four salts with nearly degenerate d orbitals Fe's Mössbauer splittings were mostly 1.6 to 3 times too large."}, "notes": ["The gradients are for atoms at rest. Vzz is the tensor's principal value of largest size. A coupling is the size of eQVzz/h, for the isotope's tabulated quadrupole moment Q (Stone, IAEA, INDC(NDS)-0833, 2021).", "Spin–orbit coupling is left out, which can move the gradients at and beside Pu. In our tests it moved some heavy elements' by next to nothing, and Bi's in Bi₂Se₃ by over half.", "The remaining notes are on the crystal's structure and ground state.", "A partly filled 5f shell has several states in r²SCAN, and a calculation can end in one that is up to 0.1 eV per atom above the lowest, with another gap and another ranking of the magnetic orders.", "r²SCAN puts the filled 5f levels of plutonium too high and the empty ones too low, so the real gap may be much wider than r²SCAN's, as it was by 1.5 to 2 eV in our tests of three dioxides.", "With spin–orbit coupling a gap in r²SCAN is usually too narrow, so it needn't be nearer the real one than the gap without.", "r²SCAN can choose the wrong magnetic order, or give one to a crystal that really has none."], "caution": "The crystal's structure or ground state is in some doubt; see the notes after the results.", "values": {"sites": {"Ba": {"Vzz_1e21_V_per_m2": -14.9, "asymmetry": 0.14, "isotope": "137Ba", "quadrupole_coupling_size_MHz": 84.8, "highest_NQR_line_MHz": 42.6}, "Pd": {"Vzz_1e21_V_per_m2": null}, "Pu": {"Vzz_1e21_V_per_m2": null}, "O": {"Vzz_1e21_V_per_m2": 11.5, "asymmetry": 0.55, "isotope": "17O", "quadrupole_coupling_size_MHz": 7.12, "highest_NQR_line_MHz": 2.03}}}, "structure": {"cell": {"a": 5.34, "c": 11.795}, "sites": [["Ba", "2b", 0, 0, 0], ["Pd", "2c", "1/3", "2/3", 0.25], ["Pu", "2d", "2/3", "1/3", 0.25], ["O", "12i", -0.0074, 0.3632, 0.6544]], "relaxed_in": "r²SCAN", "starting_structure": "a calculated one from the Alexandria database"}, "ground_state": {"method": "r²SCAN", "program": "dft", "energy_above_hull_meV_per_atom": 83, "magnetic_order": "antiferromagnetic", "kind_of_order_is_decided_in_this_method": false}, "notes_on_the_results": {"notes": ["In 10²¹ V/m², Vzz comes out as −1.47 (asymmetry 0.23) at Pd. That isn't given as a value, since it's what is left of large parts that cancel, on which our codes have disagreed.", "In 10²¹ V/m², Vzz comes out as +22.1 (asymmetry 0.35) at Pu. That isn't given as a value, since the f shell may be partly filled, and this calculation can't be relied on for which of its orbitals are filled.", "By Löwdin's projections, O's p orbital along the axis of Vzz holds 1.41 electrons, and the two across it 1.67 each on average. These counts move charge from anions to cations, so they compare only between sites with like neighbours, and to about 0.03 electron. In our tests such counts followed large changes of a gradient, but not always those of about 10%.", "The gradients are those of the magnetic state, whose order, uneven filling of the orbitals or slight distortion can give a site a gradient or an asymmetry that the structure's symmetry forbids. Where it makes a site's atoms differ, the largest is given. Vzz runs from +9.8 to +11.5 at O. An NQR line leaves out the hyperfine field of that order, which would split it.", "The remaining notes are on the crystal's structure and ground state.", "The ground state's moments on plutonium are the spins alone, without the orbital moments that spin–orbit coupling brings. The real moments on plutonium, and their order, may be quite different, or they may vanish.", "The magnetic order is undecided, since the lowest states are too close to rank with confidence.", "The gap depends on the order: in r²SCAN and on the same k-points, another state, with a net moment of 2.0 μB per formula unit, has a gap that is 0.14 eV narrower.", "In its magnetic order, a distortion strains the crystal by up to 0.3% and shifts atoms by up to 0.05 Å, which is averaged out in the structure that is given.", "The ground state's band edges weren't searched for again with spin–orbit coupling, so its gap with that may be too wide."]}, "run_times": {"this_property": ["r²SCAN single point with electric field gradients (36 atoms, 72 k-points, spin-polarised): 79 s on 16 vCPUs (Intel Xeon).", "r²SCAN single point (36 atoms, 72 k-points, spin-polarised): 1.7 min on 16 vCPUs (Intel Xeon).", "Together these used 49 vCPU-minutes."]}}